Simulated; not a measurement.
{"formula": "CeCu3Mn4O12", "space_group": "Im-3", "property": "electric field gradients and quadrupole couplings", "method": {"name": "r²SCAN+U (U = 1 eV on Ce and 1.7 eV on Mn)", "program": "dft", "known_error": "In our tests on 74 crystals, none a known magnet or with a U, 83 quadrupole couplings lay typically 10% from the measured ones, but small ones can be far off, and in four salts with nearly degenerate d orbitals Fe's Mössbauer splittings were mostly 1.6 to 3 times too large."}, "notes": ["The gradients are for atoms at rest. Vzz is the tensor's principal value of largest size. A coupling is the size of eQVzz/h, for the isotope's tabulated quadrupole moment Q (Stone, IAEA, INDC(NDS)-0833, 2021).", "Spin–orbit coupling is left out, which can move the gradients at and beside Ce. In our tests it moved some heavy elements' by next to nothing, and Bi's in Bi₂Se₃ by over half.", "The gradients are those of the magnetic state, whose order, uneven filling of the orbitals or slight distortion can give a site a gradient or an asymmetry that the structure's symmetry forbids. Where it makes a site's atoms differ, the largest is given. An NQR line leaves out the hyperfine field of that order, which would split it.", "The remaining notes are on the crystal's structure and ground state.", "r²SCAN+U can choose the wrong magnetic order, or give one to a crystal that really has none."], "caution": "Some of these results are doubtful; see the notes after them.", "values": {"sites": {"Ce": {"Vzz_1e21_V_per_m2": 0.0}, "Cu": {"Vzz_1e21_V_per_m2": -5.82, "asymmetry": 0.41, "Vzz_axis": "along ⟨100⟩", "isotope": "63Cu", "quadrupole_coupling_size_MHz": 31.0, "highest_NQR_line_MHz": 15.9}, "Mn": {"Vzz_1e21_V_per_m2": -0.99, "asymmetry": 0.0, "isotope": "55Mn", "quadrupole_coupling_size_MHz": 7.89, "highest_NQR_line_MHz": 2.37}, "O": {"Vzz_1e21_V_per_m2": -6.6, "asymmetry": 0.89, "isotope": "17O", "quadrupole_coupling_size_MHz": 4.08, "highest_NQR_line_MHz": 1.1}}}, "structure": {"cell": {"a": 7.323}, "sites": [["Ce", "2a", 0, 0, 0], ["Cu", "6b", 0, 0.5, 0.5], ["Mn", "8c", 0.25, 0.25, 0.25], ["O", "24g", 0, 0.1758, 0.2978]], "relaxed_in": "r²SCAN+U (U = 1 eV on Ce and 1.7 eV on Mn)", "starting_structure": "a calculated one from the Materials Project"}, "ground_state": {"method": "r²SCAN+U", "program": "dft", "energy_above_hull_meV_per_atom": 0, "magnetic_order": "ferrimagnetic"}, "notes_on_the_results": {"notes": ["By Löwdin's projections, Cu's d orbitals hold 9.32 electrons, and dxy + dx²−y² − (dxz + dyz)/2 − dz² is −0.53, with z along the axis of Vzz. These counts move charge from anions to cations, so they compare only between sites with like neighbours, and to about 0.03 electron. A positive imbalance makes Vzz more positive, but uneven p orbitals, which aren't counted, often outweigh it.", "At Mn and O, a coarser mesh of k-points may change the gradient by up to a quarter, or by 0.04 × 10²¹ V/m² where it is small.", "Where the asymmetry is near 1, Vzz's sign and axis say little.", "The remaining notes are on the crystal's structure and ground state.", "The Mn ions lie on a symmetry axis and, by a rough count from the net moment, may have their d level partly filled, and no run started from a Jahn–Teller distortion that alternates from ion to ion. So r²SCAN+U could have missed a gap that needs such a distortion, or an order of the orbitals or charges.", "The electrons with a U may settle in several states, and this is the lowest that a search found in this cell.", "The crystal comes out as a metal with its U, which suits insulators: a U favours moments, and an order of charges or orbitals that would open a gap can be missed."]}, "run_times": {"this_property": ["r²SCAN+U single point with electric field gradients, 2 runs (20 atoms, spin-polarised): 36 s (8×8×8 k-mesh) and 45 s (864 k-points) on 16 vCPUs (AMD EPYC).", "r²SCAN+U single point (20 atoms, 8×8×8 k-mesh, spin-polarised): 39 s on 16 vCPUs (AMD EPYC).", "Together these used 32 vCPU-minutes."]}}